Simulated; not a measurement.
{"formula": "CsEuS2", "space_group": "R-3m", "property": "band gap", "method": {"name": "HSE06, without phonons or spin–orbit coupling", "program": "dft", "known_error": "We have no test on trivalent europium, whose empty 4f level may set the gap, and in our tests on three chalcogenides of divalent europium, whose gaps start from 4f levels, HSE06 was 1 to 1.5 eV narrower than the measured gap."}, "notes": ["The least direct gap is taken within one spin.", "HSE06's band edges were sought on its k-mesh, at points where the ground state's bands lie at or near their edges, and where its own levels pointed to a narrower gap. So a place that symmetry doesn't fix is usually taken from those bands, and is only rough.", "HSE06 with spin–orbit coupling isn't set up here for magnets.", "Spin–orbit coupling, which is left out, splits a partly filled f shell, and may change this gap markedly.", "Coordinates of k are in the reciprocal axes of the conventional cell.", "The remaining notes are on the crystal's structure and ground state.", "r²SCAN can make the volume of a compound of divalent Eu 5% too small. It also binds trivalent Eu too weakly, by about 0.6 eV for each Eu atom beyond its usual error, in our test against measurement."], "caution": "The crystal's structure or ground state is in some doubt; see the notes after the results.", "structure": {"cell": {"a": 4.202, "c": 23.8}, "sites": [["Cs", "3a", 0, 0, 0], ["Eu", "3b", 0, 0, 0.5], ["S", "6c", 0, 0, 0.2277]], "relaxed_in": "r²SCAN+rVV10", "starting_structure": "a calculated one from the Materials Project"}, "values": {"band_gap_eV": 1.06, "gap_type": "indirect", "valence_top_at": "Γ", "conduction_bottom_at": "near k = (0.31, 0.31, 1.5)", "least_direct_gap_eV": 1.51, "least_direct_gap_at": "zone-boundary point k = (0, 0, 1.5)", "band_gap_with_spin_orbit_eV": null}, "ground_state": {"method": "r²SCAN+rVV10", "program": "dft", "energy_above_hull_meV_per_atom": 30, "band_gap_eV": 0.0, "magnetic_order": "ferromagnetic", "kind_of_order_is_decided_in_this_method": false}, "notes_on_the_results": {"notes": ["Both edges belong to the majority spin.", "The structure was relaxed as a metal's, since r²SCAN+rVV10 leaves it no gap.", "The remaining notes are on the crystal's structure and ground state.", "Its Eu has a moment of about 6 μB, which marks it as trivalent, or nearly so. The real trivalent ion has no moment in its ground state, since its orbital moment, which is left out here, cancels its spin. r²SCAN+rVV10 also puts its one empty majority-spin 4f level at or just above the Fermi level, which closes any real gap or makes it far too narrow.", "The magnetic order is undecided, since the lowest states are too close to rank with confidence.", "r²SCAN puts europium's filled 4f states too high, which often closes a gap, and then makes its magnetic order unreliable. In that functional the crystal's electrons nearly fill whole bands, so the real one may well be a semiconductor.", "r²SCAN+rVV10 can choose the wrong magnetic order in a metal."]}, "run_times": {"this_property": ["HSE06 single point with band energies (4 atoms, 196 k-points, bands at 3 k-points, spin-polarised): 29 s on 16 vCPUs (AMD EPYC)."]}}